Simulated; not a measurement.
{"molecule": "TaCl5(thf)", "what": "The cross section and rate for the ionisation of pentachloro(tetrahydrofuran)tantalum by electrons, with its polarisability, in the gas", "formula": "C4H8Cl5OTa", "ligands": {"thf": "tetrahydrofuran"}, "about": "Each species is calculated as one molecule in vacuum, in its lowest form found. Molecules are chosen to fill series, and some have never been made.", "series": ["The ions of MCl5(thf), in the gas", "The ions of TaCl5L (L neutral), in the gas"], "method": {"structure": "The lowest form found of the neutral, a singlet, from starts that the learned potential OrbMol-v2 proposed. It was relaxed in ωB97X-D3(BJ), in PySCF.", "cross_section": "The binary-encounter-Bethe (BEB) model of Kim and Rudd (Phys. Rev. A 50, 3954), a formula with no fitted constant, on the binding and kinetic energies of Hartree–Fock orbitals from PySCF 2.15.1. Those are in def2-TZVP. The level with the largest share (87%) of the orbital that ωB97X-D3(BJ)'s ion lacks is moved to ωB97M-V's vertical ionisation energy, as is any that lies above that, and the others keep Hartree–Fock's energies, which are often too deep. The rates depend strongly on those levels, so they're rougher than the peak. It's the total over all the ions that a collision gives, but leaves out excitation followed by autoionisation. Orbitals of like energies are listed together. Atoms beyond Ne have that basis uncontracted, and SBKJC core potentials, after Huo and Kim (Chem. Phys. Lett. 319, 576). Ionisation from those cores is left out.", "on_G₀W₀'s_levels": "The same sum, on ωB97X-D3(BJ)'s orbitals in that basis, with their binding energies from PySCF's G₀W₀ (density-fitted, by analytic continuation), and with no level moved. Each estimates a band of the photoelectron spectrum, without spin–orbit coupling, though beyond about 20 eV a real band often breaks up into satellites. Levels that DFT puts deeper than 40 eV only keep DFT's energies, and are marked so. A level's make-up is Löwdin's, in the free atoms' orbitals.", "dipole_and_polarisability": "ωB97M-V without its VV10 term, in PySCF, with all electrons in x2c-TZVPPall and diffuse functions. The polarisability is the electronic part alone, from the dipole in small static fields."}, "checks_against_measurements": ["On 1 measured peak cross section of a transition metal's compound, BEB on Hartree–Fock's levels is off by 0.30 Å² (2.0%), but that is too few to judge. BEB on G₀W₀'s levels is off by 9.7%.", "The rates, and the cross sections away from the peak, aren't checked.", "On 23 measured first photoelectron bands of transition metals' compounds (mostly closed shells), G₀W₀ is off by a mean of 0.25 eV (2.6%) and at most 0.7 eV, which passes the limit of 5% that was set beforehand. Their deeper levels aren't checked.", "On 16 measured polarisabilities (of hydrides, halides, three metallocenes and OsO4), ωB97M-V is off by a mean of 0.31 Å³ (3.6%), which passes the limit of 6% that was set beforehand, as do its trends. It had no case like this one, so this counts as unchecked."], "doubts": ["Some of these results are doubtful; see the notes after them."], "vertical_ionisation_energy_eV": {"ωB97M-V": 10.48, "PBE0-D3(BJ)": 9.95, "r²SCAN-D4": 9.63, "B2GP-PLYP-D3(BJ)": 10.12}, "Hartree–Fock_orbitals_[binding_eV,kinetic_eV,electrons]": [[11.5, 25.9, 2, "moved to the ionisation energy"], [12.1, 25.1, 10], [12.7, 25.8, 2], [13.1, 42.6, 2], [13.6, 26.2, 2], [14.0, 30.0, 4], [14.2, 23.0, 4], [14.2, 33.6, 2], [14.6, 23.4, 2], [14.8, 28.9, 2], [15.0, 32.0, 2], [15.3, 26.8, 2], [15.7, 26.3, 2], [16.3, 36.5, 2], [16.8, 38.4, 2], [17.4, 27.1, 2], [17.9, 43.0, 2], [20.2, 33.1, 2], [20.4, 37.0, 2], [23.3, 37.5, 2], [23.6, 41.7, 2], [28.3, 37.9, 2], [29.1, 18.1, 2], [29.2, 15.9, 6], [30.0, 19.3, 2], [30.3, 35.2, 2], [39.4, 67.2, 2], [53.5, 46.8, 6], [92.7, 36.3, 2], [307.3, 436.0, 8], [561.8, 794.4, 2]], "BEB_cross_section_Å²": {"12 eV": 0.205, "15 eV": 2.66, "20 eV": 9.33, "30 eV": 18.9, "50 eV": 27.2, "70 eV": 29.1, "100 eV": 28.4, "200 eV": 22.6, "500 eV": 13.2, "1000 eV": 8.03}, "its_peak": {"eV": 76, "Å²": 29.1}, "BEB_rate_coefficient_for_Maxwellian_electrons_m³_per_s": {"kT = 2 eV": {"value": 3.8e-16, "with_the_methods'_highest_and_lowest_ionisation_energies": [3.8e-16, 4.5e-16]}, "kT = 3 eV": {"value": 4e-15, "with_the_methods'_highest_and_lowest_ionisation_energies": [4e-15, 4.4e-15]}, "kT = 5 eV": {"value": 3.2e-14, "with_the_methods'_highest_and_lowest_ionisation_energies": [3.2e-14, 3.3e-14]}, "kT = 10 eV": {"value": 1.8e-13, "with_the_methods'_highest_and_lowest_ionisation_energies": [1.8e-13, 1.9e-13]}}, "on_G₀W₀'s_levels": {"G₀W₀_levels_[binding_eV,kinetic_eV,electrons,make-up]": [[10.5, 26.2, 2, "100% Cl 3p"], [11.1, 26.0, 10, "96% Cl 3p"], [11.5, 47.6, 2, "43% O 2p, 27% Cl 3p"], [11.6, 26.9, 2, "90% Cl 3p"], [12.5, 26.6, 4, "84% Cl 3p"], [13.0, 23.1, 2, "71% Cl 3p, 21% Ta 5d"], [13.0, 25.9, 2, "64% Cl 3p"], [13.1, 35.9, 2, "43% C 2p, 33% Cl 3p"], [13.2, 30.4, 2, "51% C 2p, 41% H 1s"], [13.5, 26.6, 4, "57% Cl 3p, 21% C 2p"], [13.8, 27.4, 2, "68% Cl 3p, 25% Ta 5d"], [13.8, 31.3, 2, "52% C 2p, 20% Cl 3p"], [14.1, 27.6, 2, "65% Cl 3p"], [14.8, 35.9, 2, "33% C 2p, 26% Cl 3p"], [15.4, 37.1, 2, "46% C 2p, 25% H 1s"], [16.1, 27.6, 2, "65% C 2p, 30% H 1s"], [16.2, 43.6, 2, "37% C 2p, 35% O 2p"], [18.2, 30.5, 2, "56% C 2p, 20% O 2p"], [18.4, 36.6, 2, "36% C 2p, 32% O 2p"], [20.9, 39.4, 2, "30% C 2p, 29% C 2s"], [20.9, 42.2, 2, "33% C 2s, 26% C 2p"], [24.4, 16.0, 6, "89% Cl 3s"], [24.5, 20.3, 2, "78% Cl 3s"], [24.6, 37.1, 2, "43% C 2s, 21% Cl 3s"], [25.3, 23.0, 2, "59% Cl 3s"], [26.0, 33.3, 2, "38% C 2s, 22% Cl 3s"], [33.2, 66.9, 2, "60% O 2s"], [48.1, 46.7, 6, "98% Ta 5p", "DFT's"], [82.7, 36.7, 2, "98% Ta 5s", "DFT's"], [281.3, 435.5, 8, "99% C 1s", "DFT's"], [525.3, 793.8, 2, "100% O 1s", "DFT's"]], "BEB_cross_section_Å²": {"12 eV": 0.774, "15 eV": 4.85, "20 eV": 12.9, "30 eV": 23.9, "50 eV": 32.6, "70 eV": 34.2, "100 eV": 33.0, "200 eV": 25.8, "500 eV": 15.0, "1000 eV": 9.02}, "its_peak": {"eV": 71, "Å²": 34.2}, "BEB_rate_coefficient_for_Maxwellian_electrons_m³_per_s": {"kT = 2 eV": 6.6e-16, "kT = 3 eV": 6.3e-15, "kT = 5 eV": 4.4e-14, "kT = 10 eV": 2.4e-13}, "agreement": "Its first level, at 10.50 eV, is within 1% of ωB97M-V's vertical ionisation energy. Its peak is 17% above that on Hartree–Fock's levels, and its rate at kT = 3 eV is 56% above theirs."}, "in_ωB97M-V": {"dipole_moment_D": 6.23, "mean_polarisability_Å³": 24.9}, "atoms_in_ωB97X-D3(BJ)_Å": "Ta 0.000 0.000 0.000; Cl -0.097 -1.709 -1.580; Cl -0.365 1.679 1.573; Cl 2.259 0.149 0.037; Cl -0.159 -1.596 1.693; Cl -0.314 1.560 -1.706; C -4.437 -0.077 -0.805; C -4.440 -0.451 0.678; C -3.078 0.042 1.136; O -2.214 -0.140 -0.030; C -3.018 -0.421 -1.220; H -5.179 -0.632 -1.398; H -4.627 1.000 -0.934; H -5.254 0.020 1.247; H -4.518 -1.543 0.803; H -3.075 1.114 1.379; H -2.635 -0.523 1.965; H -2.890 -1.488 -1.454; H -2.614 0.185 -2.040", "notes_on_the_results": {"doubts": ["ωB97M-V lies 0.36 eV outside the other functionals' range for the vertical ionisation energy, so the main value is unsure. In smaller compounds of transition metals where it did so, CCSD(T) usually lay towards the others."]}, "run_times": ["ωB97X-D3(BJ) relaxations of a neutral species, with its vibrations, and its single points in four functionals and with spin–orbit coupling, and its ions at that structure, its Hartree–Fock orbitals and its dipole in small fields, in PySCF (19 atoms): 2,476 s on 16 vCPUs (AMD EPYC).", "ωB97X-D3(BJ) single points of a neutral and its cation, with the neutral's Hartree–Fock orbitals and G0W0 levels, in PySCF (19 atoms): 739 s on 16 vCPUs (AMD EPYC)."]}